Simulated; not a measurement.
{"formula": "NaLiTl2Cl8", "space_group": "I-4", "property": "refractive index and optical absorption", "method": {"name": "r²SCAN+rVV10 by independent particles, moved to HSE06's gap, without excitons, local fields, phonons or spin–orbit coupling", "program": "dft", "known_error": "In our tests on 54 crystals with direct gaps over 1.2 eV, it missed the refractive index measured below the gap by 3% on average, while Abbe numbers were about a quarter too high, and absorption near the edge was often only half the measured."}, "notes": ["If p, d or f levels of Tl form a band edge, spin–orbit coupling mixes them, which can shrink the spread between polarisations.", "The onsets share the error of HSE06's gap. In our tests on 150 semiconductors to which it gave 1 to 4 eV, HSE06 missed the measured gap by 0.3 eV on average, and was up to about 1 eV too narrow in ionic ones.", "The remaining notes are on the crystal's structure and ground state.", "The gap of a halide in r²SCAN+rVV10 is typically 25 to 35% too narrow, by our tests."], "caution": "The crystal's structure or ground state is in some doubt; see the notes after the results.", "values": {"refractive_index_at_long_wavelengths": 1.91, "electronic_permittivity": 3.66, "refractive_index_at_589_nm": 1.99, "refractive_index_at_589_nm_by_polarisation": {"across c": 2.03, "along c": 1.93}, "birefringence_at_long_wavelengths": 0.086, "birefringence_at_589_nm": 0.096, "abbe_number": 14, "onset_of_direct_absorption_at_1_per_μm_eV": 3.3, "onset_above_band_gap_eV": 0.02, "onset_of_direct_absorption_at_10_per_μm_eV": 3.75, "direct_absorption_at_589_nm_per_μm": 0, "efficiency_of_an_ideal_solar_cell_0.5_μm_thick_by_direct_absorption_percent": 2.2}, "structure": {"cell": {"a": 6.368, "c": 14.884}, "sites": [["Na", "2a", 0, 0, 0], ["Li", "2c", 0, 0.5, 0.25], ["Tl", "2b", 0, 0, 0.5], ["Tl", "2d", 0, 0.5, 0.75], ["Cl", "8g", 0.2115, 0.2542, 0.4152], ["Cl", "8g", 0.2125, 0.7738, 0.8269]], "relaxed_in": "r²SCAN+rVV10", "starting_structure": "a calculated one from the Alexandria database"}, "ground_state": {"method": "r²SCAN+rVV10", "program": "dft", "energy_above_hull_meV_per_atom": 37, "magnetic_order": "none"}, "notes_on_the_results": {"notes": ["Every transition is moved up by 0.88 eV, which makes the least direct gap 3.28 eV, as in HSE06. That is also its band gap.", "The transition across r²SCAN+rVV10's least direct gap, at Γ, is allowed: its Kane energy 2|p|²/m is 1.44 eV, as a mean over polarisations (2.2 across c and 0.00 along c). That is summed over the 2 transitions within about 0.03 eV of the lowest. Another strong transition lies only 0.12 eV higher, and isn't counted.", "Some polarisation reaches 1 per μm at 3.29 eV, and at 3.39 eV all of them do, a spread of 0.10 eV. By axis, it is first reached at 3.29 eV across c and 3.39 eV along c.", "Up to 10 eV, the mean ε₂, smoothed by 0.1 eV, has peaks of 4.4 at 4.4 eV, 2.0 at 6.3 eV, 1.6 at 6.8 eV and 4.2 at 9.5 eV.", "The remaining notes are on the crystal's structure and ground state.", "The crystal's relaxation moved far from the starting structure.", "The crystal's strongest bonds, judged by their lengths, formed layers before its relaxation, and now form a three-dimensional network."]}, "run_times": {"this_property": ["HSE06 single point with band energies (12 atoms, 32 k-points, bands at 3 k-points): 31 s on 16 vCPUs (Intel Xeon).", "r²SCAN+rVV10 single point with independent-particle optics (12 atoms, 75 k-points, 103 bands, k·p interpolation between the k-points): 58 s on 4 vCPUs (Intel Xeon).", "r²SCAN+rVV10 single point with independent-particle optics (12 atoms, 75 k-points, 1 k-point for the optics, 22 empty bands): 60 s on 4 vCPUs (Intel Xeon).", "Together these used 16 vCPU-minutes."]}}